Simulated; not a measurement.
{"material": "A free film of polar orthorhombic (Pca2₁) HfO2 with (100) faces, 6 layers of cations thick, at its crystal's own lattice, with 1 × (NH3 taken up) on each face of the cell", "series": ["A free film of polar orthorhombic (Pca2₁) HfO2 with (100) faces, 6 layers of cations thick, at its crystal's own lattice, with both faces ended alike. What changes is the ending.", "A free film of HfO2 with faces that come from the fluorite cube's {100}, 6 layers of cations thick, at its crystal's own lattice, with 1 × (NH3 taken up) on each face of the cell. What changes is the phase and its face.", "A free film of a compound in the phase polar orthorhombic (Pca2₁) with (100) faces, 6 layers of cations thick, at its crystal's own lattice, with 1 × (NH3 taken up) on each face of the cell. What changes is the compound.", "A free film of polar orthorhombic (Pca2₁) HfO2 with (100) faces, 6 layers of cations thick, at its crystal's own lattice, with n × (NH3 taken up) on each face of the cell. What changes is the number n."], "method": "Plane-wave PAW DFT in VASP 6.6.1, with static nuclei and a 600 eV cutoff, on a neutral periodic film of Hf12O24H6N2 with 14 Å of vacuum and a dipole correction. It was cut from the crystal's r²SCAN+rVV10 structure (indexed on a cell of 5.225, 5.015 and 5.038 Å at 90.0°, 90.0° and 90.0°), with a face of 5.015 × 5.038 Å at 90.0°. Energies are on a 2×2 k-mesh that is shifted off Γ. Levels are on a 2×2 one with Γ, which can miss a band's edge, and so are HSE06's energies, as differences from r²SCAN+rVV10's. One-shot HSE06 is HSE06's energy and levels on r²SCAN+rVV10's orbitals, without self-consistency. There is no vibrational energy, substrate or electrode. The learned potential PET-MAD, with an electrostatic term of ours, relaxed 573 arrangements of a face on 1 cut of the crystal, with the inside held, and then 48 whole films. It also relaxed 1 start made from the forms that like films take at another thickness or strain, in a smaller cell or in a like compound. With steps from PET-MAD, r²SCAN+rVV10 relaxed 5 structures, and this is the lowest that keeps the phase. The others ended +0.06, +0.08, +0.16 and -0.34 eV from it. No larger cell was searched, and no other phase unless this film or a like one fell into it. Every atom was free, with no symmetry. The other functionals' values are single points on that structure and on its crystal's. By our own marks, a film keeps its phase if at most a twentieth of its middle layers' bonds break, as few are new, and as vectors they lie within 0.35 Å of the crystal's on average. A bond that moves by over 1.2 Å counts as broken.", "known_errors": ["r²SCAN+rVV10's adsorption energies of water, with no vibrations, against 10 heats measured on oxides' powders: 39% off on average (our mark is 25%), and 10 are too large in size; the changes between them are 59% off (mark 50%), and 26 of 33 go the right way. This missed our marks.", "r²SCAN+rVV10's adsorption energies of water and ammonia, with no vibrations, against 6 from thermal desorption off single faces of TiO2 and MgO: 24% off on average (our mark is 25%), and 5 are too large in size; the changes between them are 40% off (mark 50%), and 6 of 6 go the right way. This met our marks.", "r²SCAN+rVV10's surface energies with water, against 7 measured on powders: 62% off on average (our mark is 25%), and 0 are too large in size; the changes between them are 92% off (mark 50%), and 13 of 17 go the right way. This missed our marks.", "The crystals' ionisation energies in HSE06, one-shot or self-consistent, against 9 from photoemission on oxides and GaN: 7% off on average (our mark is 10%), and 3 are too large in size; the changes between them are 71% off (mark 50%), and 24 of 27 go the right way. This missed our marks.", "A search with twice the effort, from another seed, found a lower form, by over 0.02 J/m², in 3 of 34 films with an ending or moved ions that keep their phase. The largest gain was 0.09 J/m², or 8% of their mean surface energy.", "The records give the forms so found, but a film with no such start may have missed as much.", "With hydrogen on the faces, the levels depend on which of several nearly tied arrangements is lowest. In 33 of our first 94 watered films with several forms, those within 0.1 eV of each other differed by over 0.5 eV in the vacuum's step, and by up to 1.9 eV, or 30% of an ionisation energy.", "In PBEsol, Quantum ESPRESSO's energies for each area differ from VASP's by 1.1% on average, in 82 of our bare films.", "On average over the 348 of our bare HfO2 films that had both, one-shot HSE06 differs from self-consistent HSE06 by 0.3% in the energy for each area, +0.05 eV (+0.6%) in the ionisation energy and +0.13 eV (+2.5%) in the gap.", "Another code, our DFT code, with its own PAW files, puts the polar, antipolar and tetragonal crystals' r²SCAN+rVV10 energies over the monoclinic's within 2.1 meV per cation of VASP's, and within 3.5%."], "doubts": ["Some of these results are doubtful; see the notes after them."], "thickness_at_the_crystal's_density_nm": 1.57, "r²SCAN+rVV10_phase": "Of the 42 bonds that its middle has as cut, it has broken 0, and it has made 0 new. As vectors they lie 0.06 Å from the crystal's. The coordination there is 6.7. So it keeps its phase. It is only metastable, as another film that was found lies 0.34 eV a cell (28 meV per cation) lower in r²SCAN+rVV10, at the same lattice. Of the 42 bonds that that one's middle has as cut, it has broken 3, and it has made 3 new. As vectors they lie 0.60 Å from the crystal's. The coordination there is 6.5. So it has left its phase, as it was cut. Of the compound's crystals that we calculated, each turned and strained to fit, the nearest to its middle is monoclinic (P2₁/c), with the atoms a root-mean-square 0.17 Å off, and the next is non-polar orthorhombic (Pbcn), at 0.33 Å. That is no close fit.", "energies": {"about": "The film's energy over that of its crystal and the gases, for the area of its two faces, so it's their mean. The cell takes up 2 NH3, as free molecules at 0 K.", "surface_energy_J_per_m2": {"r²SCAN+rVV10": 1.096, "r²SCAN": 0.941, "PBEsol": 0.826, "LDA": 0.806, "one-shot HSE06": 0.885, "HSE06": 0.877, "spread_as_percent_of_the_main_value": 26}, "the_compound's_usual_phase": "monoclinic (P2₁/c)", "the_film's_energy_over_that_phase's_crystal_and_the_gases_meV_per_cation": {"r²SCAN+rVV10": 332.8, "r²SCAN": 308.9, "PBEsol": 277.1, "LDA": 260.3, "one-shot HSE06": 304.5, "HSE06": 303.0}, "its_own_crystal's_part_of_that_meV_per_cation": {"r²SCAN+rVV10": 44.8, "r²SCAN": 61.7, "PBEsol": 60.0, "LDA": 48.6, "one-shot HSE06": 71.9, "HSE06": 72.4}, "coverage": "3.96 × (NH3 taken up) per nm²", "energy_of_the_change_from_the_bare_film_eV": {"for": "each (NH3 taken up)", "r²SCAN+rVV10": -1.404, "r²SCAN": -1.2, "PBEsol": -1.272, "LDA": -1.745, "one-shot HSE06": -1.019, "HSE06": -1.021, "methods_agree_on_the_sign": "yes"}}, "r²SCAN+rVV10_stress": {"about": "The film's stress beyond its crystal's, as the mean of its two faces. It's positive where a face would shrink, and x is along the cell's first axis."}, "r²SCAN+rVV10_polarisation": {"cations'_mean_shift_against_the_anions_along_x_y_and_the_normal_A": {"in_the_crystal": [0.0, -0.287, 0.0], "in_the_film's_middle": [0.004, -0.268, 0.001]}, "about_that_shift": "The film's is the crystal's, plus the mean change in each middle cation's offset from the centre of the 8 anions that are its nearest in the unstrained crystal.", "that_shift_in_the_middle_along_the_crystal's_as_percent_of_it": 93}, "levels_eV": {"about_the_edges": "Against the vacuum beside each face. The film's own edges are its last filled and first empty levels, wherever in the film they lie. The crystal's edges are those of the bulk, placed by the mean potential at the middle layers' cations, so they leave out surface states and confinement.", "the_film's_own_edges": {"r²SCAN+rVV10": {"top": {"ionisation_energy": 4.73, "electron_affinity": 0.63}, "bottom": {"ionisation_energy": 5.96, "electron_affinity": 1.86}, "gap": 4.1}, "one-shot HSE06": {"top": {"ionisation_energy": 5.41, "electron_affinity": 0.48}, "bottom": {"ionisation_energy": 6.63, "electron_affinity": 1.7}, "gap": 4.93}, "HSE06": {"top": {"ionisation_energy": 5.37, "electron_affinity": 0.63}, "bottom": {"ionisation_energy": 6.61, "electron_affinity": 1.86}, "gap": 4.74}}, "the_crystal's_edges": {"r²SCAN+rVV10": {"top": {"ionisation_energy": 5.52, "electron_affinity": 0.53}, "bottom": {"ionisation_energy": 6.74, "electron_affinity": 1.75}, "gap": 4.99}, "one-shot HSE06": {"top": {"ionisation_energy": 6.27, "electron_affinity": 0.03}, "bottom": {"ionisation_energy": 7.49, "electron_affinity": 1.25}, "gap": 6.24}, "HSE06": {"top": {"ionisation_energy": 6.24, "electron_affinity": 0.09}, "bottom": {"ionisation_energy": 7.47, "electron_affinity": 1.32}, "gap": 6.15}}, "change_in_the_crystal's_ionisation_energy_from_the_bare_film_as_the_faces'_mean": {"r²SCAN+rVV10": -1.91, "one-shot HSE06": -1.92, "HSE06": -1.94, "methods_agree_on_the_sign": "yes"}}, "r²SCAN+rVV10_structure": {"about": "Coordinations are Hoppe's effective ones, with their weighted bond lengths. An anion's charge is Bader's, with its hydrogens'. A face's anions are those down to 1.2 Å under its outer layer of cations.", "space_group_within_0.05_A": "P1", "its_cut_leaves_two_like_faces": true, "the_crystal": {"coordination": 6.8, "bond_A": 2.131, "bader_charge_e": 2.66, "anions": ["4 O on 3 cations at 2.10 Å, -1.32 e", "4 O on 4 cations at 2.17 Å, -1.34 e"]}, "layers_of_cations_from_the_top": {"coordination": [5.3, 6.3, 6.7, 6.7, 6.6, 6.2], "bond_A": [2.071, 2.115, 2.125, 2.127, 2.124, 2.117], "bader_charge_e": [2.59, 2.66, 2.66, 2.66, 2.66, 2.6]}, "spacings_between_them_A": [2.646, 2.631, 2.623, 2.625, 2.615], "their_changes_from_the_crystal's_percent": [1.3, 0.7, 0.4, 0.5, 0.1], "each_face's_anions_and_any_foreign_ones_inside": {"top": ["1 NH3 on 1 cation at 2.35 Å, +0.06 e", "2 O on 2 cations at 2.03 Å, -1.30 e", "1 O on 3 cations at 2.08 Å, -1.32 e", "1 O on 4 cations at 2.21 Å, -1.33 e"], "bottom": ["1 NH2 on 2 cations at 2.23 Å, -0.57 e", "1 O on 2 cations at 2.00 Å, -1.26 e", "1 O on 3 cations at 2.14 Å, -1.35 e", "1 OH on 2 cations at 2.14 Å, -0.70 e"]}, "cell_A": [[5.015, 0.0, 0.0], [0.0, 5.038, 0.0], [0.0, 0.0, 32.2]], "fractional_positions": {"H": "0.3624 0.3428 0.7830; 0.4067 0.6398 0.7609; 0.6509 0.4156 0.7608; 0.1985 0.2359 0.2539; 0.6971 0.8304 0.2300; 0.4943 0.0687 0.2170", "N": "0.4492 0.4415 0.7591; 0.5624 0.9610 0.2414", "O": "0.4767 0.9541 0.7255; 0.9756 0.5135 0.7201; 0.9557 0.0757 0.6712; 0.4697 0.4952 0.6603; 0.4779 0.9996 0.6454; 0.9444 0.5907 0.6342; 0.0686 0.0974 0.5888; 0.5386 0.4963 0.5757; 0.5408 0.9975 0.5661; 0.0708 0.6021 0.5519; 0.9362 0.1050 0.5077; 0.4682 0.4985 0.4930; 0.4652 0.9985 0.4855; 0.9369 0.6068 0.4699; 0.0738 0.1085 0.4263; 0.5405 0.4989 0.4118; 0.5458 0.9980 0.4045; 0.0730 0.6117 0.3875; 0.9367 0.1121 0.3436; 0.4688 0.5098 0.3322; 0.4615 0.0093 0.3243; 0.9157 0.6172 0.3001; 0.0601 0.0989 0.2603; 0.4338 0.4506 0.2539", "Hf": "0.2678 0.2499 0.6987; 0.7402 0.7575 0.6886; 0.7423 0.2477 0.6164; 0.2688 0.7501 0.6066; 0.2713 0.2471 0.5350; 0.7390 0.7490 0.5247; 0.7369 0.2487 0.4536; 0.2724 0.7492 0.4431; 0.2705 0.2505 0.3725; 0.7418 0.7585 0.3612; 0.7137 0.2554 0.2882; 0.2790 0.7573 0.2831"}}, "notes_on_the_results": {"doubts": ["Any faces with which it leaves its phase are passed over, so its faces needn't be those that it has at other thicknesses.", "The bare film that its change counts from is only metastable, 0.06 J/m² over one that has left the phase, in r²SCAN+rVV10.", "No barrier towards the lower film was calculated, so this one may only rest on a shoulder on the way there."]}, "run_times": ["a crystal's r²SCAN+rVV10 relaxation in VASP, with steps from PET-MAD, 6 runs (12 atoms): 264 to 519 s each on 8 vCPUs (AMD EPYC).", "a search of the faces with the learned potential PET-MAD, 5 runs (36 to 44 atoms): 100 to 744 s each on 16 vCPUs (AMD EPYC, Intel Xeon).", "a film's r²SCAN+rVV10 relaxation in VASP, with steps from PET-MAD, 7 runs (36 to 44 atoms): 380 to 808 s each on 16 vCPUs (AMD EPYC, Intel Xeon).", "relaxations with the learned potential PET-MAD, 4 runs (36 to 44 atoms): 33 to 57 s each on 8 vCPUs (AMD EPYC, Intel Xeon).", "a film's single points in VASP, in r²SCAN+rVV10, r²SCAN, PBEsol and the LDA, with Bader's charges by critic2, 2 runs (36 to 44 atoms): 396 to 495 s each on 16 vCPUs (AMD EPYC).", "a film's one-shot HSE06 single point in VASP, after one in r²SCAN+rVV10, 2 runs (36 to 44 atoms): 398 to 522 s each on 16 vCPUs (AMD EPYC, Intel Xeon).", "a film's HSE06 single point in VASP, after one in r²SCAN+rVV10, 2 runs (36 to 44 atoms): 1,683 to 1,900 s each on 32 vCPUs (AMD EPYC).", "a crystal's single points in VASP, in r²SCAN+rVV10, r²SCAN, PBEsol and the LDA, with Bader's charges by critic2, 2 runs (12 atoms): 174 to 257 s each on 8 vCPUs (AMD EPYC).", "a crystal's one-shot HSE06 single point in VASP, after one in r²SCAN+rVV10, 3 runs (12 atoms): 95 to 135 s each on 8 vCPUs (AMD EPYC).", "a crystal's HSE06 single point in VASP, after one in r²SCAN+rVV10 (12 atoms): 544 s on 16 vCPUs (AMD EPYC).", "a crystal's HSE06 single point in VASP, after one in r²SCAN+rVV10, 2 runs (12 atoms): 583 to 599 s each on 32 vCPUs (AMD EPYC).", "a crystal's r²SCAN+rVV10 relaxation in VASP, with steps from PET-MAD, 3 runs (12 to 24 atoms): 415 to 482 s each on 16 vCPUs (AMD EPYC).", "a crystal's single points in VASP, in r²SCAN+rVV10, r²SCAN, PBEsol and the LDA, with Bader's charges by critic2 (12 atoms): 176 s on 16 vCPUs (AMD EPYC).", "a molecule's r²SCAN+rVV10 relaxation in VASP, and its single points in the other functionals (4 atoms): 344 s on 16 vCPUs (Intel Xeon)."]}